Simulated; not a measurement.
{"title": "HBr breaking the Si–Si back bond of (*Si)₂(*SiH)Si(OH), on Si(100)-(2×1), with one OH and one H on each dimer, and every OH on the same side of the row", "sort": "cleavage of a back bond", "process": "chemical etching, by neutral molecules or atoms in a vacuum, with no ions, light or solvent", "equation": "(*Si)₂(*SiH)Si(OH) + HBr(g) → (*Si)(*SiH)SiBr(OH) + *SiH", "notation": "A star marks an atom that is bound to the rest of the solid, a dot a dangling bond, and (g) one molecule or atom in the gas.", "surface": "Si(100)-(2×1), with one OH and one H on each dimer, and every OH on the same side of the row.", "molecules": ["HBr, hydrogen bromide"], "series": [{"series": "A molecule breaks one of a surface atom's bonds (the proton's relay: none; the surface: Si(100)-(2×1), with one OH and one H on each dimer, and every OH on the same side of the row; the site: 1; the bond: to *Si (a back bond); the atom's end groups: (OH); the atom's bonds to the solid: 3)", "what_changes": "the etchant", "here": "HBr"}, {"series": "A molecule breaks one of a surface atom's bonds (the etchant: HBr; the proton's relay: none; the surface: Si(100)-(2×1), with one OH and one H on each dimer, and every OH on the same side of the row; the site: 1; the atom's end groups: (OH); the atom's bonds to the solid: 3; the kind of bond: one to the solid)", "what_changes": "the bond", "here": "to *Si (a back bond)"}, {"series": "A molecule breaks one of a surface atom's bonds (the etchant: HBr; the proton's relay: none; the atom's end groups: (OH); the atom's bonds to the solid: 3; the kind of bond: one to the solid)", "what_changes": "the surface and its site, and where an atom has unlike bonds the one that breaks", "here": "Si(100)-(2×1), with one OH and one H on each dimer, and every OH on the same side of the row; site 1; (*Si)₂(*SiH)Si(OH); bond to *Si (a back bond)"}], "method": {"slab": "The slab was cut from the bulk crystal, with 7 atomic layers and an H-capped back. The lowest 2 layers and their H are held. The best arrangements from annealing with the learned potential PET-MAD-S were at most 0.01 eV lower in DFT. For this record DFT relaxed all but the 32 held atoms of the slab's 84 (Si₅₆H₂₄O₄), in a periodic cell of 10.87 by 10.87 Å at 90° (1.18 nm²) that is 27.5 Å high.", "dft": "Plane-wave PAW DFT, with a cutoff of 540 eV (around which the plane waves fade out), a 2×2 mesh of k-points shifted from Γ by 0.5 and 0.5 of a step, Gaussian smearing of 0.01 eV and a dipole correction. Each gas is one molecule in a box, at the same cutoff. Structures were converged on r²SCAN+rVV10's own forces, to 0.03 eV/Å unless a doubt says otherwise, by our optimiser, in which a learned potential only chooses the next point. Each energy is then a single point with a search for lower electronic states, magnetic ones included. The values in HSE06-D3(BJ), rev-vdW-DF2, RPBE and ωB97M-V are such single points on r²SCAN+rVV10's structures, and not those methods' own minima or saddles. RPBE has no dispersion term, so can put a state that dispersion binds, as it does a large adsorbed molecule, far too high.", "search": "Paths were searched with the potential PET-MAD (PET-MAD-S 1.6, learned from r²SCAN without spin), with D3(BJ) added. From 2 choices of reacting atoms it relaxed 327 poses with the bonds half made, tried to climb from 20 of them to saddles, and drove the bonds from 30 other starts, and found 8 paths, repeats included. 3 of the lowest paths were then tried in DFT. A path, or another reaction altogether, may exist. Beside those counts, a second search from 23 new starts, with another learned potential, offered DFT one further path.", "zero_point_terms": "They are harmonic, from the vibrations of 12 atoms at and around the reacting bonds, with all the others held.", "warnings": "The optimiser's points go through the program's interface for dynamics, which can warn of a trajectory's energy whenever the search jumps to an unrelated structure. A real change of electronic state at a given structure shows against its single point, and is then listed as a doubt."}, "known_errors": ["Where 17 saddles from the same search were set against experiments, mostly for small molecules on silicon and metals, r²SCAN+rVV10's energy from the gas was off by 0.38 eV on average (70% of their mean size), and too low in 16. Against seven measured activation energies of eliminations from silanes, halodisilanes and germanes in the gas, r²SCAN+rVV10 with zero-point terms was off by 0.18 eV on average (8%), and missed our mark on the changes between like reactions (0.28 eV off, or about 100% of their mean size). On those molecules ωB97M-V (7%) and CCSD(T) (5%) met our marks. The highest step of one atom's removal didn't predict the measured activation energies of eight whole etches of Si and SiO₂, and missed our mark. Three of those, all by halogens or their atoms, had a stage for which no path to a stable product was found, and the other five were off by 0.8 eV on average (about 80%).", "In a random 44 steps with a whole barrier, a harder search from another seed moved that by a mean 0.04 eV (3%), and lowered no highest saddle by over 0.05 eV, but in two it found only a barrier 0.3 or 0.5 eV (5 or 48%) higher. Of eight with a partial or stray path, it lowered one by 1.05 eV (75% of those barriers' mean). Of 11 with no barrier, it gave a saddle in one. ", "Energies are electronic ones, extrapolated to no smearing, with no zero-point, thermal or entropy terms and no spin–orbit coupling. They hold for this slab and coverage, and the slab's size wasn't varied for this case."], "doubts": ["Some of these results are doubtful; see the notes after them."], "reacting_bonds": {"mechanism_searched": "The reacting Si atom gains Br, and the Si atom from which it parts gains H.", "where_the_product's_search_began": "directly", "bonds_to_form": ["Si49–Br85", "Si41–H86"], "bonds_to_break": ["Br85–H86", "Si49–Si41"]}, "outcome": "No path for this step was found, so the barrier is unknown. The search ended thus: “It reacted in another way first.” The product is the lowest that a separate search with the potential found, relaxed by DFT.", "values": [{"quantity": "barrier", "definition": "No path was found.", "eV": null}, {"quantity": "adsorption energy", "definition": "The energy of the adsorbed complex less that of the reactants apart. It's negative where the gas binds, before it reacts. Only places near the reacting sites were searched.", "eV": {"rev-vdW-DF2": -0.48, "RPBE": -0.09}, "zero_point_term_to_add_eV": {"r²SCAN+rVV10": 0.04}}, {"quantity": "reaction energy", "definition": "The energy of the surface after the step less that of the reactants apart. It's negative where the step releases energy.", "eV": {"r²SCAN+rVV10": -0.63, "HSE06-D3(BJ)": -0.58, "rev-vdW-DF2": -0.56, "RPBE": 0.08, "ωB97M-V": -0.68}, "agreement": "The slab's 4 methods with dispersion agree on the sign, and span 0.12 eV, or 19% of r²SCAN+rVV10's value. RPBE, without dispersion, has the opposite sign to r²SCAN+rVV10.", "zero_point_term_to_add_eV": {"r²SCAN+rVV10": 0.08}}], "states": {"about": "All of these are r²SCAN+rVV10's, unless a key names another method. An atom's number is its place in the cell, and a bonded neighbour is any atom within about 1.3 times the sum of the covalent radii, which at a saddle can be a mere contact. Energies count from the surface before the step, with any arriving gas far away. Stiff vibrations are the harmonic ones above 1300 cm⁻¹, of the atoms around the reacting bonds alone. Bader's charges are left out where their basins were doubtful, and on a slab with covalent bonds between like atoms, where their signs can mislead. Löwdin's are on another scale, and are too positive by the electrons that their orbitals miss, as their mean shows. A slab's gap and edges are those of the whole thin slab at its k-points, surface states and underside included, so they aren't the material's own. Those points omit Γ, so they can overstate even the slab's gap, and serve only to compare states. Where a molecule has no bound empty level, its LUMO is a state of its box. The dipole is the whole cell's, and is positive where its positive end is on top.", "in_order": [{"state": "the surface before the step", "is": "a minimum", "lengths_Å": {"Si49–Si41": 2.36}, "stiff_vibrations_per_cm": [2147, 3815], "bonded_neighbours_Å": {"Si41": "Si37 2.35, Si50 2.35, Si49 2.36, Si34 2.38", "Si49": "O73 1.67, Si48 2.35, Si41 2.36, Si52 2.42"}, "loewdin_charges_e": {"Si41": -0.06, "Si49": 0.62, "mean of all atoms": 0.04}, "gap_eV": {"r²SCAN+rVV10": 1.54, "HSE06-D3(BJ)": 1.99}, "band_edges_from_the_vacuum_eV": {"r²SCAN+rVV10": {"highest_filled": -4.92, "lowest_empty": -3.38}, "HSE06-D3(BJ)": {"highest_filled": -5.22, "lowest_empty": -3.23}}, "dipole_e_Å": 0.22}, {"state": "the arriving gas", "is": "a molecule of HBr", "lengths_Å": {"Br85–H86": 1.42}, "stiff_vibrations_per_cm": [2637], "bonded_neighbours_Å": {"Br85": "H86 1.42", "H86": "Br85 1.42"}, "loewdin_charges_e": {"Br85": -0.14, "H86": 0.22, "mean of all atoms": 0.04}, "homo_lumo_gap_eV": {"r²SCAN+rVV10": 6.8, "HSE06-D3(BJ)": 7.31}}, {"state": "the adsorbed complex", "is": "a minimum off the path, the lowest that was found with the gas whole, which may lie at another site", "lengths_Å": {"Br85–H86": 1.53, "H86–O75": 1.47, "Br85–H74": 2.38}, "stiff_vibrations_per_cm": [1475, 2160, 3568], "bonded_neighbours_Å": {"H74": "O73 0.97", "O75": "H76 0.97, Si50 1.71", "Br85": "H86 1.53", "H86": "Br85 1.53"}, "loewdin_charges_e": {"O75": -0.68, "Br85": -0.27, "H86": 0.23, "mean of all atoms": 0.04}, "gap_eV": {"r²SCAN+rVV10": 1.56, "HSE06-D3(BJ)": 2.0}, "dipole_e_Å": -0.08}, {"state": "the surface after the step", "is": "a minimum", "energy_eV": -0.63, "lengths_Å": {"Si49–Br85": 2.29, "Si41–H86": 1.49, "Br85–H86": 2.76, "Si49–Si41": 3.64}, "stiff_vibrations_per_cm": [2140, 2161, 3621], "bonded_neighbours_Å": {"Si41": "H86 1.49, Si37 2.33, Si34 2.34, Si50 2.36", "Si49": "O73 1.65, Br85 2.29, Si52 2.40, Si48 2.42", "Br85": "Si49 2.29", "H86": "Si41 1.49"}, "loewdin_charges_e": {"Si41": 0.11, "Si49": 0.8, "Br85": -0.23, "H86": -0.09, "mean of all atoms": 0.04}, "gap_eV": {"r²SCAN+rVV10": 1.67, "HSE06-D3(BJ)": 2.11}, "band_edges_from_the_vacuum_eV": {"r²SCAN+rVV10": {"highest_filled": -5.27, "lowest_empty": -3.6}, "HSE06-D3(BJ)": {"highest_filled": -5.57, "lowest_empty": -3.45}}, "dipole_e_Å": 0.0}]}, "structures": {"about": "Positions in Å of the reacting groups and the atoms that hold them, with the vacuum along +z. The minima and saddles are r²SCAN+rVV10's. The slab is periodic in its plane, so two bonded atoms may be printed a cell apart.", "the surface before the step": "Si34 2.72 8.15 12.48; Si37 5.44 5.42 12.24; Si41 4.15 6.72 13.72; Si48 1.43 4.00 13.72; Si49 3.21 4.92 14.94; Si50 5.93 7.64 14.94; Si52 4.94 3.22 14.94; O73 2.68 5.31 16.48", "the surface after the step": "Si34 2.71 8.20 12.40; Si37 5.45 5.43 12.21; Si41 4.19 6.82 13.59; Si48 1.41 3.93 13.88; Si49 2.99 4.12 15.70; Si50 5.93 7.66 14.95; Si52 5.05 3.08 15.04; O73 2.58 2.97 16.81; Br85 2.91 6.03 16.98; H86 3.29 5.85 14.25"}, "notes_on_the_results": {"doubts": ["One of the potential's lowest adsorbed complexes reacted as DFT relaxed it, by this step or another, so there may be a way with no barrier."]}, "run_times": ["search for the step's paths with the learned potential PET-MAD and D3(BJ), 2 runs (86 atoms): 4,940 to 6,773 s each on 16 vCPUs (AMD EPYC).", "starts for a second search with the learned potential PET-MAD and D3(BJ), 2 runs (86 atoms): 164 to 316 s each on 8 vCPUs (AMD EPYC, Intel Xeon).", "searches for saddles and their ends with a learned potential, and not DFT, 2 runs (86 atoms): 82 to 158 s each on one shared H100.", "single points on a second search's paths with the learned potential PET-MAD and D3(BJ), 2 runs (86 atoms): 27 to 57 s each on 4 vCPUs (AMD EPYC).", "r²SCAN+rVV10 relaxation, with the learned potential PET-MAD choosing the steps, 10 runs (84 to 86 atoms): 37 to 522 s each on 16 vCPUs (AMD EPYC, Intel Xeon).", "r²SCAN+rVV10 single point, with a search for lower electronic states, 10 runs (84 to 86 atoms): 51 to 139 s each on 16 vCPUs (AMD EPYC, Intel Xeon).", "r²SCAN+rVV10 relaxation of a molecule in the DFT code, with the learned potential PET-MAD choosing the steps (2 atoms): 13 s on 8 vCPUs (AMD EPYC).", "r²SCAN+rVV10 single point of a molecule in the DFT code, with a search for lower electronic states (2 atoms): 16 s on 8 vCPUs (AMD EPYC).", "r²SCAN+rVV10 search for saddles and their ends in the DFT code, with the learned potential PET-MAD choosing the steps, 2 runs (86 atoms): 993 to 1,408 s each on 16 vCPUs (AMD EPYC).", "search for the lowest product with the learned potential PET-MAD and D3(BJ) (86 atoms): 309 s on 16 vCPUs (Intel Xeon).", "rev-vdW-DF2 single point of a molecule in the DFT code, with a search for lower electronic states (2 atoms): 11 s on 8 vCPUs (AMD EPYC).", "RPBE single point of a molecule in the DFT code, with a search for lower electronic states (2 atoms): 6 s on 8 vCPUs (AMD EPYC).", "HSE06-D3(BJ) single point of a molecule in the DFT code, with a search for lower electronic states (2 atoms): 13 s on 8 vCPUs (AMD EPYC).", "ωB97M-V single point of a molecule in the DFT code, with a search for lower electronic states (2 atoms): 33 s on 8 vCPUs (AMD EPYC).", "rev-vdW-DF2 single point, with a search for lower electronic states, 4 runs (84 to 86 atoms): 41 to 97 s each on 16 vCPUs (AMD EPYC, Intel Xeon).", "RPBE single point, with a search for lower electronic states, 4 runs (84 to 86 atoms): 39 to 83 s each on 16 vCPUs (AMD EPYC, Intel Xeon).", "HSE06-D3(BJ) single point, with a search for lower electronic states, 4 runs (84 to 86 atoms): 14 to 20 s each on one H200.", "ωB97M-V single point, with a search for lower electronic states, 4 runs (84 to 86 atoms): 35 to 38 s each on one H200.", "r²SCAN+rVV10 force constants by finite differences in the DFT code, 4 runs (84 to 86 atoms): 457 to 1,057 s each on 16 vCPUs (AMD EPYC, Intel Xeon).", "r²SCAN+rVV10 force constants by finite differences in the DFT code (2 atoms): 20 s on 8 vCPUs (AMD EPYC)."]}